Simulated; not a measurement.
{"formula": "Au5CdAl2", "space_group": "Immm", "property": "Bader charges", "method": {"name": "r²SCAN, with Bader's analysis of the density", "program": "our DFT code", "known_error": "In our tests on over 100 crystals, our DFT code's and VASP's mean charges of an element differed by 0.01 e in the median, and by about 0.3 e at most, in perchlorates, where our DFT code's match a calculation with all the electrons."}, "notes": ["Sites are numbered by element in the order of the structure's list, and are given only where an element's atoms differ by 0.05 e or more.", "A Bader charge is not an oxidation state: in a salt it's usually smaller, and in an alloy it also counts how the atoms share the space.", "Our own script averages the atoms' charges, and gives any maximum of the density on a bond between two like atoms of a non-metal or metalloid to those atoms.", "Electrons between the atoms, as in an electride, count as an atom's unless the density has a maximum there.", "The values leave out spin–orbit coupling."], "structure": {"cell": {"a": 4.006, "b": 5.654, "c": 13.064}, "sites": [["Au", "2a", 0, 0, 0], ["Au", "8l", 0, 0.25, 0.3709], ["Cd", "2d", 0.5, 0, 0.5], ["Al", "4i", 0, 0, 0.2084]], "relaxed_in": "r²SCAN", "starting_structure": "a calculated one from the Alexandria database"}, "values": {"mean_charges_e": {"Au": -0.91, "Cd": 0.58, "Al": 1.99}, "charges_of_unlike_sites_e": {"Au1": -0.58, "Au2": -1.0}, "mean_basin_volumes_Å3": {"Au": 23.6, "Cd": 16.7, "Al": 6.7}}, "ground_state": {"method": "r²SCAN", "program": "our DFT code", "energy_above_hull_meV_per_atom": 8, "magnetic_order": "none"}, "run_times": {"this_property": ["Our DFT code, r²SCAN single point with Bader charges (8 atoms, 576 k-points): 16 s on 4 vCPUs (AMD EPYC)."]}}